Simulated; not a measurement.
{"formula": "Rb2CaMnF6", "space_group": "Fm-3m", "property": "magnetic ordering temperature, exchange couplings and magnons", "method": {"name": "r²SCAN+U (U = 1.7 eV on Mn) fit to collinear orders' energies, with a classical Monte Carlo", "program": "The DFT code and UppASD 6.0.2", "known_error": "On oxides and fluorides with a U it was mostly too low, and came within a quarter of the measured ordering temperature for 7 of 9 in our first test but only 1 of 11 in a second, where it gave 0.1 to 2 times the measured one, and it was far too high for a ferromagnetic iodide."}, "notes": ["These values belong to the calculated collinear order, which may well not be the real one, and another order would have others.", "The couplings are from the energies of collinear orders, with the relaxed crystal held. 10 runs were made, in cells of up to 40 atoms. The k-meshes have 16 to 36 points.", "The model leaves out anisotropy, which can hold a collinear order against a small gain.", "The Curie–Weiss temperature is much rougher than an ordering temperature, and can have the wrong sign where couplings compete.", "A coupling's neighbours are the number of such pairs that an atom of its first site has, on average.", "With the same couplings, quantum spins S would have mean-field and Curie–Weiss temperatures (S + 1)/S times as large as these classical ones.", "With a U the couplings and magnons may still be too strong. Classical spins order too low, which can hide that in the temperature.", "The remaining notes are on the crystal's structure and ground state.", "In our tests on five chlorides and bromides, the gap in r²SCAN with a U was up to 1.5 eV too narrow. We have tested no fluoride, whose gap may be several eV too narrow.", "r²SCAN+U can choose the wrong magnetic order, or give one to a crystal that really has none."], "caution": "Some of these results are doubtful; see the notes after them.", "structure": {"cell": {"a": 8.684}, "sites": [["Rb", "8c", 0.25, 0.25, 0.25], ["Ca", "4a", 0, 0, 0], ["Mn", "4b", 0.5, 0.5, 0.5], ["F", "24e", 0.2564, 0, 0]], "relaxed_in": "r²SCAN+U (U = 1.7 eV on Mn)", "starting_structure": "a calculated one from the Alexandria database"}, "values": {"curie_temperature_K": null, "mean_field_temperature_K": null, "curie_weiss_temperature_K": -0.75, "model_keeps_the_order": false, "magnon_bandwidth_meV": null, "mean_spins_with_what_they_induce_μB": {"Mn": 5.0}, "chief_couplings": [{"pair": "Mn–Mn", "distance_Å": 6.14, "neighbours": 12, "J_meV": -0.01}, {"pair": "Mn–Mn", "distance_Å": 8.68, "neighbours": 6, "J_meV": -0.02}]}, "ground_state": {"method": "r²SCAN+U", "program": "dft", "energy_above_hull_meV_per_atom": 0, "magnetic_order": "ferromagnetic", "kind_of_order_is_decided_in_this_method": false}, "notes_on_the_results": {"notes": ["They are fitted to E = −Σ J e·e over pairs of unit vectors, so a positive J favours parallel spins. There are 2 couplings, out to 8.7 Å, which take in those of longer bonds. The fit misses the energies by 0.00 meV per spin, where those energies span 0.16 meV per spin. One of the orders lies 0.16 meV per spin below the calculated order.", "All of one atom's couplings add up to: Mn −0.19 meV.", "Cooled in UppASD, the model ends in a spiral or canted state, 0.16 meV per spin below this order. In that state the Mn–Mn pairs at 6.14 Å that are parallel in this order have a mean cosine of 0.00, and the Mn–Mn pairs at 8.68 Å that are parallel in this order have a mean cosine of −1.00.", "In a classical Monte Carlo (UppASD) the cooled state orders at 0.37 K, against 0.51 K in mean field. Since that state isn't the collinear order that was calculated, neither of its temperatures is given as a value. The order's stiffness depends on distant couplings, which stand in for all longer ones, so the Monte Carlo's figure is rough.", "The remaining notes are on the crystal's structure and ground state.", "The magnetic order is undecided, since the lowest states are too close to rank with confidence.", "The gap depends on the order: in r²SCAN+U and on the same k-points, another state, with opposed spins and no net moment, has a gap that is 0.22 eV wider."]}, "run_times": {"this_property": ["r²SCAN+U single point, 6 runs (spin-polarised): from 8 s (20 atoms, 32 k-points) to 20 s (40 atoms, 16 k-points) on 4 vCPUs (AMD EPYC), summing to 72 s.", "r²SCAN+U single point, 4 runs (40 atoms, spin-polarised): from 17 s (16 k-points) to 25 s (18 k-points) on 16 vCPUs (Intel Xeon), summing to 83 s.", "UppASD, classical Heisenberg Monte Carlo temperature scan with the model's ground state (1 spin and 9 couplings per cell, supercells of some thousands of spins): 16 s on 16 vCPUs (Intel Xeon).", "Together these used 31 vCPU-minutes."]}}